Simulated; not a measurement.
{"subject": "A step of wet etching: the Si–Si bond of Si(SiH₃)₂F–SiH₃, attacked in water by H₂SO₅, as an oxidant, with 3 further water molecules", "context": "The cluster is a free molecule that stands for one site of silicon, with no lattice to hold it. The etchant is met in sulfuric acid with H₂O₂. Clusters and etchants are crossed systematically, so this needn't be a workable etch, and one step's rate isn't a film's etch rate.", "cluster_smiles": "F[Si:1]([SiH3])([SiH3])[SiH3:2]", "etchant_smiles": "[OH:3][O:4]S(O)(=O)=O", "numbered_atoms": "1 is the centre, 2 leaves it, and 3 or an atom like it attacks, and parts from 4. Protons on N, O, S and halogens are free to move, so the names are of the starting forms.", "total_charge": 0, "method": {"search": "A learned potential (OrbMol-v2), with a correction for the solvent that we fitted to DFT, searched at random for the complexes, intermediates and saddles, with protons passing directly or by way of the other molecules. It kept only paths on which the named etchant breaks the named bond, though a water may bind the centre too, and which leave the cluster's other bonds whole. So an attack by another of the molecules, on another bond or on a capping group may be faster. Most of that search ran on a quicker network that we taught to copy the potential, which then refined the lowest. All structures are closed shells, so no path by way of radicals, or of the solid's own electrons and holes, was searched.", "structures_and_vibrations": "B3LYP-D4 in PySCF, in a C-PCM continuum of water with SMD's radii (but at least 2 Å for metals), then converged the lowest candidates, followed each saddle downhill to both its ends by relaxations in short steps, and gave the vibrations, by differences of its forces. Its basis is def2-SVP on H to F, and def2-TZVP on heavier atoms without the main groups' f functions, with diffuse functions on N, chalcogens and halogens. Every structure, vibration and energy here is from DFT or beyond. ", "energies": "Final energies are single points by PySCF, in the def2-TZVPD basis with density fitting, in SMD's continuum of water at 25 °C, with SMD18's radii for Br and I and at least 2 Å for each metal. Elements past Kr have def2's scalar-relativistic core potentials, and there is no other relativity, no spin–orbit coupling and no counterpoise correction. The second continuum is C-PCM, with 1.2 times the van der Waals radii (1.32 Å for H, and at least 2.4 Å for metals) and no surface tensions. The values in a vacuum are on the same structures. There most ions with two or more negative charges don't bind their last electrons, which only the basis holds in. CCSD(T) is a composite estimate of its basis limit in a vacuum, with ωB97M-V's solvation energy added: Hartree–Fock in quadruple zeta, MP2's correlation extrapolated from triple and quadruple zeta (both by PySCF), and Psi4's DLPNO-CCSD(T) less its local MP2 in triple zeta, with its normal cut-offs, but for a tight one on pairs and looser ones on triples. The bases are jun-cc-pV(n+d)Z for H, B to F and Al to Cl, cc-pwCVnZ for the d block, and aug-cc-pwCVnZ less its highest diffuse shell for the heavier p block, with core potentials from Cu on. The d block's outer cores and the heavier p block's d shells are correlated, and other cores are frozen. On 14 small reactions of ours, the local approximation was 0.014 eV (0.6% of their mean size) from canonical CCSD(T) on average, and at most 0.04 eV (3%), and bound every complex a little too weakly. ωB97M-V was repeated in def2-QZVPPD, as a check of the basis. Psi4 repeated ωB97M-V as a second code, with PCMSolver's IEF-PCM on the same spheres, in the median of five tilings. It began from PySCF's orbitals in a small basis, and took from PySCF SMD's surface tensions and any core potentials' integrals.", "charges_and_bond_orders": "Charges, Wiberg's bond orders (both in intrinsic atomic orbitals) and frontier levels are ωB97M-V's in SMD. Atoms are numbered by their lines in that point's own structure, and angles are in degrees.", "free_energies": "A free energy adds to each method's energy the zero-point and thermal terms of a rigid rotor and harmonic oscillator, with Grimme's free-rotor entropy for soft modes, at 1 mol/L. Each state is the lowest arrangement that was found for it, with no symmetry number or entropy of conformers, so values are for one bond. Changes of conformer and of hydrogen bonds, the moves of protons away from an intermediate's centre or within the reactants' and products' complexes, and a metal's uptake of water are all taken to be fast.", "barriers_and_rates": "The barrier is the largest rise in free energy along the path, from the separate reactants, their complex, or any intermediate that is reached before that rise's top. B3LYP-D4, with estimated thermal terms, judges which minima off the path are so reached. But where such a minimum seemed deep enough to raise the barrier, and its way in lay within about 30 kJ/mol of that top, ωB97M-V at 25 °C settles it for all methods. Every method's barrier is along the path that is lowest by ωB97M-V, which needn't be its own lowest. Rates are Eyring's, with no tunnelling or recrossing. The continuum is that of pure water at 25 °C at every temperature, which is a rough stand-in for a hot or concentrated bath, and its own entropy is counted in the energy. Bringing molecules together costs a gas's entropy here, so a barrier from the separate reactants probably grows too fast with temperature, by roughly 15 kJ/mol in 100 K, and these rates give no reliable activation energy."}, "known_errors": "These calculations missed their check against measurements, in every method. On 31 measured rates of molecules in water, ωB97M-V's barriers are 13 kJ/mol (17%) off on average, which is over a hundredfold in rate. It orders 49 of 53 clearly different pairs of molecules' rates rightly, but its differences are about as far off as the measured ones are large. Against 19 etch rates of Si, Ge and their compounds, each taken as one site's barrier, it's 27 kJ/mol (30%) off, and orders only 16 of 21 clear pairs rightly, so it doesn't predict selectivities. Its 22 activation energies are 30 kJ/mol (51%) too low on average. No molecule tested an oxidation, fluoride's attack on Si, or any bond of Si or Ge but Si–O, and nothing tested HfO₂, ZrO₂, a low-k film or any III–V compound but AlN. For Si–Si and Si–H bonds, ωB97M-V's barriers are 4 kJ/mol (5%) off on average against five etch rates of silicon, in baths with no oxidant. In our oxidations by peroxides, ωB97M-V is on average 14 kJ/mol (about 12% of the barrier) above CCSD(T) at 100 highest saddles whose O–O is over 1.7 Å, by up to 49, but on average level with it at 292 shorter ones. So a barrier with a long O–O is probably too high, and its choice between two mechanisms with unlike O–O lengths is unreliable. The products' complex is the lowest oxidised form that was found, which may lie further steps beyond the last saddle. In our own tests, three new searches in place of the one, with an earlier and less thorough way of following them up, moved 102 barriers by 4 kJ/mol (6%) on average, 13 of them by over 10, and by at most 26. Converging and vibrating the structures again in a triple-zeta basis on every atom moved 21 smaller cases' barriers by 1.2 kJ/mol (1.4%) on average, and by at most 4. The forces leave out the grid's response. Adding it, on a finer grid, moved 34 structures' free energies by 0.3 kJ/mol on average (0.4% of a typical barrier), and by at most 3.", "separate_reactants": {"about": "The zero of every level is the cluster alone at 1 mol/L, and the etchant together with its waters at 1 mol/L, each in the continuum. That leaves out the coming together of HSO₅⁻ and H₃O⁺ from a dilute bath, whose free energy is +20 kJ/mol by ωB97M-V at 1 mol/L, from three waters round each.", "cluster": {"centre": "Si2", "centre's_charge": 0.55, "centre's_neighbours": [{"atoms": "Si2–Si5", "group": "SiH₃, which leaves", "length_ang": 2.353, "bond_order": 0.97, "charge": 0.38}, {"atoms": "Si2–F1", "group": "F", "length_ang": 1.655, "bond_order": 0.59, "charge": -0.59, "hydrogen_bonds_accepted": 0, "angle_from_the_leaving_atom": 108}, {"atoms": "Si2–Si3", "group": "SiH₃", "length_ang": 2.353, "bond_order": 0.97, "charge": 0.38, "angle_from_the_leaving_atom": 111}, {"atoms": "Si2–Si4", "group": "SiH₃", "length_ang": 2.353, "bond_order": 0.97, "charge": 0.38, "angle_from_the_leaving_atom": 111}], "highest_filled_eV": -9.659, "lowest_empty_eV": 0.557}, "etchant_with_its_waters": {"molecules": "HSO₅⁻ + H₃O⁺ + 2 H₂O", "highest_filled_eV": -10.793}}, "mechanism": "oxidation in several steps", "lowest_path_found": [{"point": "the reactants' complex", "molecules": "HSO₅⁻ + Si₄H₉F + H₃O⁺ + 2 H₂O", "free_energy_at_25_C_kJ_per_mol": {"ωB97M-V": 24.2, "PBE0-D3(BJ)": 27.5, "r²SCAN-D4": 29.2, "LC-ωPBE-D3(BJ)": 20.9, "ωB97M-V in C-PCM": 29.0}, "energy_without_thermal_terms_by_ωB97M-V_kJ_per_mol": -30.3, "centre": "Si2", "centre's_charge": 0.54, "centre's_neighbours": [{"atoms": "Si2–Si5", "group": "SiH₃, which leaves", "length_ang": 2.353, "bond_order": 0.97, "charge": 0.4}, {"atoms": "Si2–F1", "group": "F", "length_ang": 1.669, "bond_order": 0.56, "charge": -0.61, "hydrogen_bonds_accepted": 0, "angle_from_the_leaving_atom": 105}, {"atoms": "Si2–Si3", "group": "SiH₃", "length_ang": 2.357, "bond_order": 0.97, "charge": 0.38, "angle_from_the_leaving_atom": 114}, {"atoms": "Si2–Si4", "group": "SiH₃", "length_ang": 2.355, "bond_order": 0.96, "charge": 0.39, "angle_from_the_leaving_atom": 114}]}, {"point": "saddle 1", "what": "Between the two ends of its descents, Si2–O6 forms and H28 moves from O6 to O13.", "unstable_mode_per_cm": "21i", "that_mode_mostly_changes": ["O6–H28"], "free_energy_at_25_C_kJ_per_mol": {"ωB97M-V": 84.6, "PBE0-D3(BJ)": 91.0, "r²SCAN-D4": 85.0, "LC-ωPBE-D3(BJ)": 88.9, "ωB97M-V in C-PCM": 104.8}, "energy_without_thermal_terms_by_ωB97M-V_kJ_per_mol": 25.2, "centre": "Si2", "centre's_charge": 0.61, "centre's_neighbours": [{"atoms": "Si2–Si5", "group": "SiH₃, which leaves", "length_ang": 2.363, "bond_order": 0.92, "charge": 0.36}, {"atoms": "Si2–F1", "group": "F", "length_ang": 1.798, "bond_order": 0.39, "charge": -0.68, "hydrogen_bonds_accepted": 0, "angle_from_the_leaving_atom": 89}, {"atoms": "Si2–Si3", "group": "SiH₃", "length_ang": 2.354, "bond_order": 0.94, "charge": 0.35, "angle_from_the_leaving_atom": 120}, {"atoms": "Si2–Si4", "group": "SiH₃", "length_ang": 2.358, "bond_order": 0.94, "charge": 0.35, "angle_from_the_leaving_atom": 121}, {"atoms": "Si2–O6", "group": "O(O)", "length_ang": 1.883, "bond_order": 0.43, "charge": -0.56, "hydrogen_bonds_accepted": 0, "angle_from_the_leaving_atom": 84}], "other_changing_bonds": [{"atoms": "O6–H28", "length_ang": 2.521, "bond_order": 0}]}, {"point": "intermediate 1", "what": "an adduct", "molecules": "Si₄H₉SO₅F²⁻ + 2 H₃O⁺ + H₂O", "free_energy_at_25_C_kJ_per_mol": {"ωB97M-V": 83.6, "PBE0-D3(BJ)": 87.7, "r²SCAN-D4": 82.9, "LC-ωPBE-D3(BJ)": 87.1, "ωB97M-V in C-PCM": 108.7}, "energy_without_thermal_terms_by_ωB97M-V_kJ_per_mol": 22.7, "centre": "Si2", "centre's_charge": 0.62, "centre's_neighbours": [{"atoms": "Si2–Si5", "group": "SiH₃, which leaves", "length_ang": 2.372, "bond_order": 0.91, "charge": 0.36}, {"atoms": "Si2–F1", "group": "F", "length_ang": 1.788, "bond_order": 0.4, "charge": -0.68, "hydrogen_bonds_accepted": 0, "angle_from_the_leaving_atom": 90}, {"atoms": "Si2–Si3", "group": "SiH₃", "length_ang": 2.355, "bond_order": 0.94, "charge": 0.35, "angle_from_the_leaving_atom": 121}, {"atoms": "Si2–Si4", "group": "SiH₃", "length_ang": 2.361, "bond_order": 0.94, "charge": 0.35, "angle_from_the_leaving_atom": 119}, {"atoms": "Si2–O6", "group": "O(O)", "length_ang": 1.884, "bond_order": 0.43, "charge": -0.56, "hydrogen_bonds_accepted": 0, "angle_from_the_leaving_atom": 81}]}, {"point": "saddle 2", "what": "Between the two ends of its descents, Si5–O6 forms, Si2–Si5 breaks, O6–O7 breaks and H25 moves from O13 to O9.", "unstable_mode_per_cm": "445i", "that_mode_mostly_changes": ["O6–O7", "Si5–O6"], "free_energy_at_25_C_kJ_per_mol": {"ωB97M-V": 103.1, "PBE0-D3(BJ)": 98.4, "r²SCAN-D4": 75.7, "LC-ωPBE-D3(BJ)": 117.8, "ωB97M-V in C-PCM": 125.0}, "energy_without_thermal_terms_by_ωB97M-V_kJ_per_mol": 46.6, "centre": "Si2", "centre's_charge": 0.7, "centre's_neighbours": [{"atoms": "Si2–Si5", "group": "SiH₃, which leaves", "length_ang": 2.416, "bond_order": 0.77, "charge": 0.38}, {"atoms": "Si2–F1", "group": "F", "length_ang": 1.778, "bond_order": 0.4, "charge": -0.66, "hydrogen_bonds_accepted": 0, "angle_from_the_leaving_atom": 86}, {"atoms": "Si2–Si3", "group": "SiH₃", "length_ang": 2.354, "bond_order": 0.94, "charge": 0.34, "angle_from_the_leaving_atom": 120}, {"atoms": "Si2–Si4", "group": "SiH₃", "length_ang": 2.354, "bond_order": 0.94, "charge": 0.34, "angle_from_the_leaving_atom": 123}, {"atoms": "Si2–O6", "group": "O(O)", "length_ang": 1.786, "bond_order": 0.54, "charge": -0.56, "hydrogen_bonds_accepted": 0, "angle_from_the_leaving_atom": 74}], "other_changing_bonds": [{"atoms": "Si5–O6", "length_ang": 2.59, "bond_order": 0.14}, {"atoms": "O6–O7", "length_ang": 1.629, "bond_order": 0.75}, {"atoms": "O9–H25", "length_ang": 1.477, "bond_order": 0.21}, {"atoms": "O13–H25", "length_ang": 1.04, "bond_order": 0.61}]}, {"point": "the products' complex", "molecules": "Si₄H₉OF + HSO₄⁻ + H₃O⁺ + 2 H₂O", "free_energy_at_25_C_kJ_per_mol": {"ωB97M-V": -501.0, "PBE0-D3(BJ)": -472.0, "r²SCAN-D4": -477.9, "LC-ωPBE-D3(BJ)": -496.5, "ωB97M-V in C-PCM": -497.5}, "energy_without_thermal_terms_by_ωB97M-V_kJ_per_mol": -564.5, "centre": "Si2", "centre's_charge": 1.08, "centre's_neighbours": [{"atoms": "Si2–Si5", "group": "SiH₃(O), which leaves", "length_ang": 3.079, "bond_order": 0, "charge": 1.01}, {"atoms": "Si2–F1", "group": "F", "length_ang": 1.652, "bond_order": 0.58, "charge": -0.6, "hydrogen_bonds_accepted": 0}, {"atoms": "Si2–Si3", "group": "SiH₃", "length_ang": 2.352, "bond_order": 0.94, "charge": 0.38}, {"atoms": "Si2–Si4", "group": "SiH₃", "length_ang": 2.355, "bond_order": 0.93, "charge": 0.35}, {"atoms": "Si2–O6", "group": "O(Si)", "length_ang": 1.663, "bond_order": 0.72, "charge": -0.98, "hydrogen_bonds_accepted": 1}]}], "barrier": {"at_25_C_kJ_per_mol": {"ωB97M-V": 103.1, "PBE0-D3(BJ)": 98.4, "r²SCAN-D4": 85.0, "LC-ωPBE-D3(BJ)": 117.8, "ωB97M-V in C-PCM": 125.0}, "range_over_the_methods_kJ_per_mol": 40.0, "that_range_as_percent_of_ωB97M-V's_barrier": 39, "by_ωB97M-V_it_runs": "from the separate reactants to saddle 2", "its_parts_by_ωB97M-V_kJ_per_mol": {"energy_in_a_vacuum": 179.2, "the_continuum": -132.6, "zero_point_energy": 1.0, "thermal_enthalpy": -0.1, "minus_T_times_entropy": 55.6}, "the_same_rise_by_the_structures'_B3LYP-D4_kJ_per_mol": 94.9, "the_same_rise_in_repeats_kJ_per_mol": {"ωB97M-V/def2-QZVPPD": 106.4, "ωB97M-V by Psi4": 102.4}}, "rates": [{"celsius": 25, "barrier_by_ωB97M-V_kJ_per_mol": 103.1, "log10_of_the_rate_per_second_with_1_mol_per_L_of_etchant_with_its_parts_together": {"ωB97M-V": -5.3, "PBE0-D3(BJ)": -4.5, "r²SCAN-D4": -2.1, "LC-ωPBE-D3(BJ)": -7.8, "ωB97M-V in C-PCM": -9.1}}, {"celsius": 80, "barrier_by_ωB97M-V_kJ_per_mol": 113.8, "log10_of_the_rate_per_second_with_1_mol_per_L_of_etchant_with_its_parts_together": {"ωB97M-V": -4.0, "PBE0-D3(BJ)": -3.3, "r²SCAN-D4": -1.3, "LC-ωPBE-D3(BJ)": -6.1, "ωB97M-V in C-PCM": -7.2}}, {"celsius": 130, "barrier_by_ωB97M-V_kJ_per_mol": 123.5, "log10_of_the_rate_per_second_with_1_mol_per_L_of_etchant_with_its_parts_together": {"ωB97M-V": -3.1, "PBE0-D3(BJ)": -2.5, "r²SCAN-D4": -0.8, "LC-ωPBE-D3(BJ)": -5.0, "ωB97M-V in C-PCM": -5.9}}], "another_path": {"mechanism": "oxidation in one step", "points": ["the reactants' complex", {"point": "saddle 3", "what": "Between the two ends of its descents, Si2–O6 forms, Si5–O6 forms, Si2–Si5 breaks, O6–O7 breaks, H24 moves from O6 to O12 and H31 moves from O14 to O10.", "unstable_mode_per_cm": "505i", "that_mode_mostly_changes": ["O6–O7", "Si5–O6"], "free_energy_at_25_C_kJ_per_mol": {"ωB97M-V": 108.7, "PBE0-D3(BJ)": 97.6, "r²SCAN-D4": 66.8, "LC-ωPBE-D3(BJ)": 123.3, "ωB97M-V in C-PCM": 129.9}, "energy_without_thermal_terms_by_ωB97M-V_kJ_per_mol": 56.6, "centre": "Si2", "centre's_charge": 0.69, "centre's_neighbours": [{"atoms": "Si2–Si5", "group": "SiH₃, which leaves", "length_ang": 2.441, "bond_order": 0.73, "charge": 0.4}, {"atoms": "Si2–F1", "group": "F", "length_ang": 1.75, "bond_order": 0.43, "charge": -0.65, "hydrogen_bonds_accepted": 0, "angle_from_the_leaving_atom": 85}, {"atoms": "Si2–Si3", "group": "SiH₃", "length_ang": 2.355, "bond_order": 0.94, "charge": 0.36, "angle_from_the_leaving_atom": 118}, {"atoms": "Si2–Si4", "group": "SiH₃", "length_ang": 2.355, "bond_order": 0.94, "charge": 0.35, "angle_from_the_leaving_atom": 124}, {"atoms": "Si2–O6", "group": "O(O)", "length_ang": 1.821, "bond_order": 0.5, "charge": -0.52, "hydrogen_bonds_accepted": 1, "angle_from_the_leaving_atom": 73}], "other_changing_bonds": [{"atoms": "Si5–O6", "length_ang": 2.586, "bond_order": 0.15}, {"atoms": "O6–O7", "length_ang": 1.661, "bond_order": 0.71}, {"atoms": "O6–H24", "length_ang": 1.456, "bond_order": 0.22}, {"atoms": "O10–H31", "length_ang": 1.421, "bond_order": 0.25}, {"atoms": "O12–H24", "length_ang": 1.055, "bond_order": 0.61}, {"atoms": "O14–H31", "length_ang": 1.065, "bond_order": 0.57}]}, "the products' complex"], "barrier_at_25_C_kJ_per_mol": {"ωB97M-V": 108.7, "PBE0-D3(BJ)": 97.6, "r²SCAN-D4": 66.8, "LC-ωPBE-D3(BJ)": 123.3, "ωB97M-V in C-PCM": 129.9}}, "net_reaction": {"about": "That bond's reaction with the neutral reagent, between separate molecules in the continuum with no explicit water, each at 1 mol/L but for water, which is pure. The path's own products may differ from these, as by taking up water. Against eight measured equilibria, ωB97M-V's net reactions are 28 kJ/mol (109%) too favourable for the four in which HF replaces a borate's OH, and 6 (47%) off on average for the rest.", "smiles": "F[Si]([SiH3])([SiH3])[SiH3] + O=S(=O)(O)OO >> F[Si]([SiH3])([SiH3])O[SiH3] + O=S(=O)(O)O", "free_energy_at_25_C_kJ_per_mol": {"ωB97M-V": -540.0, "PBE0-D3(BJ)": -512.5, "r²SCAN-D4": -519.3, "LC-ωPBE-D3(BJ)": -532.2, "CCSD(T)": -546.5, "ωB97M-V in C-PCM": -541.2}, "energy_without_thermal_terms_by_ωB97M-V_kJ_per_mol": -545.1}, "starts_in_the_search": 8378, "doubts": ["Some of these results are doubtful; see the notes after them."], "series": ["Si–SiH₃, with F or SiH₃ on the centre, in which what changes is the number of SiH₃ groups on the centre", "MF with three M′H₃ groups, one of which leaves, in which what changes is the elements M and M′", "Si(SiH₃)₂F–SiH₃ with each etchant"], "structures_ang": {"the separate cluster": ["F -0.665 1.652 -1.387", "Si -0.177 0.442 -0.370", "Si -0.262 -1.583 -1.567", "Si 2.020 0.928 0.317", "Si -1.659 0.408 1.457", "H 0.639 -1.534 -2.748", "H 0.185 -2.668 -0.656", "H -1.647 -1.870 -2.024", "H 2.937 0.975 -0.852", "H 2.462 -0.149 1.241", "H 2.073 2.232 1.028", "H -1.228 -0.676 2.378", "H -1.630 1.705 2.182", "H -3.047 0.138 1.001"], "the reactants' complex": ["F -0.609 -1.862 3.747", "Si -0.700 -1.008 2.316", "Si -2.972 -1.151 1.708", "Si 0.722 -2.143 0.821", "Si 0.022 1.167 2.853", "O 0.250 3.069 -0.776", "O -0.422 2.231 -1.731", "S -1.425 1.157 -0.957", "O -1.820 0.366 -2.123", "O -0.580 0.444 -0.017", "O -2.493 1.922 -0.360", "O 2.424 1.495 -0.652", "O 0.001 -1.221 -3.135", "O 2.186 -0.174 -2.785", "H -3.579 -2.318 2.405", "H -3.721 0.068 2.110", "H -3.130 -1.346 0.245", "H 1.874 -1.296 0.420", "H 1.259 -3.364 1.484", "H -0.007 -2.573 -0.400", "H 1.309 1.487 2.185", "H 0.240 1.256 4.325", "H -0.989 2.186 2.478", "H -0.038 -2.069 -2.655", "H 2.410 0.992 0.180", "H 2.258 0.409 -1.983", "H 3.284 1.945 -0.664", "H 1.107 2.567 -0.660", "H 0.985 -0.758 -2.943", "H 2.877 -0.849 -2.689", "H -0.721 -0.631 -2.747"], "saddle 1": ["F 3.348 1.519 0.724", "Si 1.902 0.461 0.567", "Si 3.333 -1.406 0.460", "Si 1.155 1.201 2.678", "Si 1.312 1.614 -1.409", "O 0.347 -0.543 0.223", "O 0.129 -1.478 1.347", "S -1.438 -1.859 1.425", "O -1.764 -2.534 0.162", "O -1.481 -2.720 2.579", "O -2.179 -0.605 1.581", "O -2.513 0.631 -2.373", "O -1.215 -1.600 -2.143", "O -2.193 1.440 0.059", "H 2.653 -2.699 0.168", "H 4.362 -1.211 -0.604", "H 4.090 -1.590 1.733", "H 1.765 0.402 3.782", "H -0.318 1.152 2.876", "H 1.574 2.613 2.918", "H 0.337 0.921 -2.295", "H 0.722 2.942 -1.074", "H 2.528 1.879 -2.228", "H -2.357 1.154 -0.909", "H -1.456 -1.967 -1.212", "H -2.087 1.230 -3.012", "H -3.439 0.543 -2.660", "H -0.273 -1.343 -2.086", "H -1.742 -0.737 -2.280", "H -2.156 0.600 0.651", "H -2.947 1.986 0.350"], "intermediate 1": ["F 3.375 1.193 0.950", "Si 1.902 0.198 0.753", "Si 3.184 -1.738 1.143", "Si 0.869 1.290 2.575", "Si 1.598 1.058 -1.437", "O 0.343 -0.742 0.266", "O -0.156 -1.606 1.360", "S -1.767 -1.592 1.346", "O -2.181 -2.145 0.051", "O -2.085 -2.434 2.472", "O -2.191 -0.198 1.505", "O -2.168 0.968 -2.594", "O -1.429 -1.488 -2.285", "O -2.180 1.749 -0.123", "H 3.774 -1.732 2.514", "H 2.448 -3.024 0.991", "H 4.340 -1.789 0.200", "H 0.184 0.386 3.539", "H -0.161 2.255 2.089", "H 1.853 2.085 3.364", "H 2.875 1.592 -1.988", "H 1.082 0.074 -2.431", "H 0.627 2.191 -1.424", "H -1.377 2.281 0.037", "H -1.717 -0.522 -2.454", "H -1.539 1.481 -3.133", "H -3.034 1.067 -3.027", "H -1.696 -1.729 -1.321", "H -0.453 -1.508 -2.332", "H -2.146 0.925 0.493", "H -2.172 1.454 -1.101"], "saddle 2": ["F 3.126 1.679 0.624", "Si 1.916 0.377 0.650", "Si 3.601 -1.240 0.951", "Si 0.959 1.329 2.579", "Si 1.338 1.105 -1.580", "O 0.588 -0.695 0.125", "O 0.196 -1.822 1.235", "S -1.342 -2.138 1.113", "O -1.588 -2.632 -0.253", "O -1.559 -3.150 2.124", "O -2.088 -0.896 1.371", "O -2.543 1.099 -2.105", "O -1.893 -1.399 -2.421", "O -1.854 1.401 0.360", "H 3.107 -2.642 1.032", "H 4.573 -1.187 -0.180", "H 4.388 -0.975 2.191", "H 1.986 1.439 3.656", "H -0.202 0.600 3.155", "H 0.505 2.722 2.296", "H 0.361 0.353 -2.404", "H 0.835 2.503 -1.465", "H 2.614 1.148 -2.350", "H -2.150 1.347 -0.616", "H -1.753 -1.847 -1.493", "H -2.054 1.676 -2.718", "H -3.487 1.264 -2.278", "H -1.041 -1.422 -2.896", "H -2.147 -0.420 -2.301", "H -1.913 0.448 0.762", "H -2.478 1.976 0.839"], "the products' complex": ["F -0.362 1.933 -3.283", "Si 0.335 1.472 -1.857", "Si 0.172 3.362 -0.467", "Si 2.486 0.727 -2.464", "Si -0.928 -1.336 -1.829", "O -0.654 0.239 -1.341", "O 1.239 -1.348 0.755", "S 1.718 -0.114 1.390", "O 1.805 0.992 0.438", "O 0.606 0.293 2.465", "O 2.911 -0.292 2.195", "O -2.513 -1.857 2.039", "O -0.397 -3.095 1.945", "O -1.753 0.466 1.204", "H -0.682 4.388 -1.126", "H 1.525 3.944 -0.280", "H -0.420 3.040 0.853", "H 2.809 -0.602 -1.895", "H 3.489 1.723 -2.009", "H 2.584 0.632 -3.948", "H -1.479 -2.076 -0.679", "H -1.912 -1.320 -2.936", "H 0.339 -1.935 -2.303", "H -0.065 -3.298 2.835", "H -3.145 -2.267 1.422", "H -0.284 0.419 2.025", "H -1.578 -2.431 2.010", "H -1.513 0.488 0.249", "H 0.266 -2.473 1.537", "H -2.301 -0.925 1.685", "H -2.298 1.250 1.372"], "saddle 3": ["F -0.849 2.086 3.235", "Si -0.506 1.441 1.644", "Si -0.822 3.492 0.532", "Si -2.323 -0.054 1.739", "Si 1.717 0.966 2.533", "O 0.430 0.616 0.317", "O -0.366 0.506 -1.136", "S 0.635 0.879 -2.314", "O 1.281 2.138 -2.015", "O 1.631 -0.227 -2.371", "O -0.251 0.876 -3.466", "O 0.901 -1.845 0.477", "O -0.822 -2.979 -1.085", "O 0.842 -2.489 -3.036", "H -1.457 3.348 -0.804", "H 0.471 4.207 0.346", "H -1.701 4.378 1.345", "H -3.593 0.684 1.990", "H -2.149 -1.012 2.868", "H -2.501 -0.858 0.499", "H 2.717 0.202 1.748", "H 2.284 2.314 2.811", "H 1.511 0.255 3.824", "H 0.718 -0.808 0.406", "H -1.646 -2.461 -1.110", "H 1.779 -2.024 0.093", "H 0.210 -2.330 -0.093", "H 1.586 -3.116 -2.989", "H -1.082 -3.895 -0.887", "H 0.160 -2.764 -2.339", "H 1.195 -1.521 -2.762"]}, "notes_on_the_results": {"doubts": ["For saddle 1: the surface is so flat that the vibrations don't confirm it as a saddle."]}, "run_times": ["search by a learned potential (OrbMol-v2) plus a model of solvation (31 atoms): 826 s on 32 vCPUs (AMD EPYC).", "convergence of saddles, with the descents to their ends, by B3LYP-D4 in C-PCM water, in PySCF, 9 runs (31 atoms): 732 to 2,250 s each on 16 vCPUs (AMD EPYC, Intel Xeon).", "relaxation of the lowest candidates by B3LYP-D4 in C-PCM water, in PySCF, 4 runs (31 atoms): 342 to 2,431 s each on 16 vCPUs (AMD EPYC, Intel Xeon).", "vibrations by B3LYP-D4 in C-PCM water, in PySCF, 6 runs (31 atoms): 1,049 to 1,673 s each on 32 vCPUs (AMD EPYC, Intel Xeon).", "def2-TZVPD single points in PySCF, in four functionals in SMD water, and in ωB97M-V also in C-PCM and a vacuum, 8 runs (31 atoms): 1,071 to 1,490 s each on 8 vCPUs (AMD EPYC, Intel Xeon).", "search by a learned potential (OrbMol-v2) plus a model of solvation, 3 runs (14 to 17 atoms): 19 to 750 s each on 16 vCPUs (AMD EPYC).", "relaxation of the lowest candidates by B3LYP-D4 in C-PCM water, in PySCF, 4 runs (7 to 15 atoms): 28 to 177 s each on 4 vCPUs (AMD EPYC).", "vibrations by B3LYP-D4 in C-PCM water, in PySCF, 3 runs (14 to 17 atoms): 118 to 281 s each on 16 vCPUs (AMD EPYC).", "relaxation of the lowest candidates by B3LYP-D4 in C-PCM water, in PySCF (17 atoms): 199 s on 8 vCPUs (AMD EPYC).", "search by a learned potential (OrbMol-v2) plus a model of solvation, 2 runs (7 to 8 atoms): 141 to 193 s each on 4 vCPUs (AMD EPYC).", "vibrations by B3LYP-D4 in C-PCM water, in PySCF, 2 runs (7 to 8 atoms): 86 to 151 s each on 4 vCPUs (AMD EPYC).", "ωB97M-V/def2-QZVPPD single point in SMD water, in PySCF, 6 runs (31 atoms): 339 to 773 s each on 32 vCPUs (AMD EPYC, Intel Xeon).", "def2-TZVPD single points in PySCF, in four functionals in SMD water, and in ωB97M-V also in C-PCM and a vacuum, 5 runs (7 to 17 atoms): 83 to 347 s each on 4 vCPUs (AMD EPYC).", "ωB97M-V/def2-QZVPPD single point in SMD water, in PySCF (14 atoms): 106 s on 4 vCPUs (AMD EPYC).", "ωB97M-V/def2-QZVPPD single point in SMD water, in PySCF (17 atoms): 125 s on 8 vCPUs (AMD EPYC)."]}